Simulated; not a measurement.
{"formula": "Sc2PdPt9", "space_group": "P4/mmm", "property": "relaxed structure and formation energy", "method": {"name": "r²SCAN", "program": "our DFT code", "known_error": "On alloys and other crystals with few anions or none in our tests, it missed measured formation enthalpies by 0.05 eV per atom and volumes by 1.5% on average. Its competing phases and elements may have used any of our builds. Put on one zero, their energies agreed within 0.13 meV per atom in nine of ten, but about one magnetic run in fifty ended in another state."}, "notes": ["A learned potential took the relaxation's first steps, and DFT finished it. No distortion of lower symmetry was looked for, except any that an order of spins or orbitals brings, so the crystal may be unstable against one.", "The values with spin–orbit coupling rest on a further run, with no atom moved. All the others leave it out. In our tests on six compounds, our DFT code and VASP differed by 0.01 eV per atom on average in the coupling's effect on the formation energy.", "The hull is built from a list of measured and predicted phases of these elements, in the same method. Most of those were relaxed by a learned potential and then loosely by DFT, which in a few left the potential's cell as it was.", "In our tests the cohesive energies of 22 transition metals missed by 0.4 eV per atom on average, and a compound carries its elements' errors in proportion.", "The states at the Fermi level are averaged over about 0.1 eV.", "A label such as Pt1 counts that element's sites, in the structure's order.", "The formation energy is relative to hcp Sc (ferromagnetic in r²SCAN, unlike the real metal; the moments lower that metal by about 40 meV per Sc atom), fcc Pd (ferromagnetic in r²SCAN, unlike the real metal; the moments lower that metal by about 10 meV per Pd atom) and fcc Pt.", "Our list of phases has no other structure of this formula, so none was compared."], "structure": {"cell": {"a": 3.959, "c": 11.923}, "sites": [["Sc", "2g", 0, 0, 0.3312], ["Pd", "1a", 0, 0, 0], ["Pt", "1c", 0.5, 0.5, 0], ["Pt", "2e", 0, 0.5, 0.5], ["Pt", "2h", 0.5, 0.5, 0.3334], ["Pt", "4i", 0, 0.5, 0.1668]], "relaxed_in": "r²SCAN", "before_relaxation": {"source": "a calculated one from the Alexandria database", "space_group": "P4/mmm", "cell": {"a": 3.981, "c": 12.055}, "sites": [["Sc", "2g", 0, 0, 0.332], ["Pd", "1a", 0, 0, 0], ["Pt", "1c", 0.5, 0.5, 0], ["Pt", "2e", 0, 0.5, 0.5], ["Pt", "2h", 0.5, 0.5, 0.3338], ["Pt", "4i", 0, 0.5, 0.1674]]}}, "values": {"formation_energy_eV_per_atom": -0.754, "energy_above_hull_meV_per_atom": 6, "cohesive_energy_eV_per_atom": 6.03, "band_gap_eV": 0.0, "states_at_fermi_level_per_eV_per_atom": 0.93, "unenhanced_sommerfeld_coefficient_mJ_per_K2_per_mol_of_atoms": 2.2, "density_g_per_cm3": 17.35, "volume_Å3_per_atom": 15.57, "magnetic_order": "none", "formation_energy_with_spin_orbit_eV_per_atom": -0.729, "band_gap_with_spin_orbit_eV": 0.0, "states_at_fermi_level_with_spin_orbit_per_eV_per_atom": 0.95, "dimensions_of_bonding": 3, "is_polar": false, "nearest_neighbours_Å": {"Sc–Pt": 2.79, "Pd–Pt": 2.8, "Pt–Pt": 2.8}, "neighbours": {"Sc": "12 Pt (4 at 2.79, 4 at 2.80 and 4 at 2.82 Å) [cuboctahedron]", "Pd": "12 Pt (4 at 2.80 and 8 at 2.81 Å) [cuboctahedron]", "Pt1": "4 Pd at 2.80 Å and 8 Pt at 2.81 Å [cuboctahedron]", "Pt2": "8 Pt at 2.80 Å and 4 Sc at 2.82 Å [cuboctahedron]", "Pt3": "4 Sc at 2.80 Å and 8 Pt at 2.80 Å [cuboctahedron]", "Pt4": "2 Sc at 2.79 Å, 8 Pt (6 at 2.80 and 2 at 2.81 Å) and 2 Pd at 2.81 Å [cuboctahedron]"}, "shortest_distances_of_other_pairs_Å": {"Sc–Pd": 3.95, "Sc–Sc": 3.96, "Pd–Pd": 3.96}, "lowest_mixture_of_other_formulas": [{"formula": "ScPt3", "space_group": "Pm-3m", "share_of_atoms": 0.367, "formation_energy_eV_per_atom": -1.119, "structure_is_from": "the Materials Project"}, {"formula": "ScPd2Pt5", "space_group": "I4/mmm", "share_of_atoms": 0.333, "formation_energy_eV_per_atom": -0.584, "structure_is_by_analogy": true}, {"formula": "ScPt8", "space_group": "I4/mmm", "share_of_atoms": 0.3, "formation_energy_eV_per_atom": -0.518, "structure_is_from": "OQMD"}], "energy_above_that_mixture_meV_per_atom": 6}, "notes_on_the_results": {"notes": ["The relaxed crystal is itself among the listed phases, one from Alexandria.", "No lower state came from starting with parallel or opposed spins. The first, coarse run had moments, which died in the relaxation."]}, "run_times": {"relaxation_and_ground_state": ["The learned potential PET-MAD, first guess at the structure, which DFT may not use (12 atoms): 13 s on 4 vCPUs (AMD EPYC).", "Our DFT code, r²SCAN single point, 18 runs (12 atoms): from 12 s (196 k-points, light settings) to 33 s (243 k-points, spin-polarised, light settings) on 4 vCPUs (AMD EPYC), summing to 6.4 min.", "Our DFT code, r²SCAN single point, 4 runs (spin-polarised, light settings): from 12 s (12 atoms, 243 k-points) to 27 s (24 atoms, 100 k-points) on 16 vCPUs (AMD EPYC), summing to 72 s.", "Our DFT code, r²SCAN relaxation, 3 runs (12 atoms, 4 steps): from 15 s (196 k-points, spin-polarised) to 16 s (486 k-points) on 16 vCPUs (AMD EPYC), summing to 47 s.", "Our DFT code, r²SCAN single point with band energies (12 atoms, 256 k-points, bands at 126 k-points): 12 s on 16 vCPUs (AMD EPYC).", "Our DFT code, r²SCAN single point with density of states (12 atoms, 128 k-points, 1,024-point k-mesh for the density of states): 11 s on 16 vCPUs (AMD EPYC).", "Our DFT code, r²SCAN+SOC single point with density of states (12 atoms, 128 k-points, 1,024-point k-mesh for the density of states): 38 s on 16 vCPUs (AMD EPYC).", "Together these used 75 vCPU-minutes."]}}